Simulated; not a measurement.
{"formula": "RbLiYCl5", "space_group": "C2/c", "property": "refractive index and optical absorption", "method": {"name": "r²SCAN+rVV10 by independent particles, moved to HSE06's gap, without excitons, local fields, phonons or spin–orbit coupling", "program": "dft", "known_error": "In our tests on 54 crystals with direct gaps over 1.2 eV, it missed the refractive index measured below the gap by 3% on average, while Abbe numbers were about a quarter too high, and absorption near the edge was often only half the measured."}, "notes": ["The onsets rest on HSE06's gap, which is too narrow in such halides, and leave out excitons, which lower a real edge and so take back part of that error. In our tests on five, that gap lay from 1.5 eV under the measured edge of absorption to 0.3 above it.", "The remaining notes are on the crystal's structure and ground state.", "The gap of a halide in r²SCAN+rVV10 is typically 25 to 35% too narrow, by our tests."], "values": {"refractive_index_at_long_wavelengths": 1.64, "electronic_permittivity": 2.68, "refractive_index_at_589_nm": 1.66, "refractive_index_at_589_nm_by_polarisation": {"at 4° from c": 1.65, "nearly perpendicular to the bc plane": 1.66, "along b": 1.67}, "birefringence_at_long_wavelengths": 0.02, "birefringence_at_589_nm": 0.021, "abbe_number": 43, "onset_of_direct_absorption_at_1_per_μm_eV": 6.45, "onset_above_band_gap_eV": 0.21, "onset_of_direct_absorption_at_10_per_μm_eV": 6.65, "direct_absorption_at_589_nm_per_μm": 0, "efficiency_of_an_ideal_solar_cell_0.5_μm_thick_by_direct_absorption_percent": 0.0}, "structure": {"cell": {"a": 8.616, "b": 11.894, "c": 9.748, "beta": 111.02}, "sites": [["Rb", "4e", 0, 0.3522, 0.25], ["Li", "4e", 0, 0.6877, 0.25], ["Y", "4a", 0, 0, 0], ["Cl", "4e", 0, 0.0826, 0.25], ["Cl", "8f", 0.1088, 0.1997, 0.6079], ["Cl", "8f", 0.1918, 0.4295, 0.9369]], "relaxed_in": "r²SCAN+rVV10", "starting_structure": "a calculated one from the Alexandria database"}, "ground_state": {"method": "r²SCAN+rVV10", "program": "dft", "energy_above_hull_meV_per_atom": 40, "magnetic_order": "none"}, "notes_on_the_results": {"notes": ["Every transition is moved up by 0.94 eV, which makes the least direct gap 6.24 eV, as in HSE06. That is also its band gap.", "The transition across r²SCAN+rVV10's least direct gap, at Γ, is forbidden or nearly so: its Kane energy 2|p|²/m is under 0.01 eV. The first transition at that point whose mean Kane energy is 1 eV or more lies 0.38 eV higher.", "Some polarisation reaches 1 per μm at 6.40 eV, and at 6.51 eV all of them do, a spread of 0.11 eV. The first polarisation lies at 29° from a and the last along b, 90° apart.", "Up to 13 eV, the mean ε₂, smoothed by 0.1 eV, has peaks of 3.7 at 7.1 eV and 3.6 at 9.9 eV."]}, "run_times": {"this_property": ["HSE06 single point with band energies (16 atoms, 12 k-points, bands at 4 k-points): 9 s on 16 vCPUs (AMD EPYC).", "r²SCAN+rVV10 single point with independent-particle optics (16 atoms, 45 k-points, 151 bands, k·p interpolation between the k-points): 2.8 min on 4 vCPUs (Intel Xeon).", "r²SCAN+rVV10 single point with independent-particle optics (16 atoms, 45 k-points, 1 k-point for the optics, 56 empty bands): 9 s on 16 vCPUs (AMD EPYC).", "Together these used 16 vCPU-minutes."]}}